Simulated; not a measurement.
{"formula": "Li2YNpS4", "space_group": "P2/m", "property": "effective masses", "method": {"name": "r²SCAN without spin–orbit coupling or phonons, as the bare bands' conductivity masses, averaged over each edge's carriers at 300 K", "program": "The DFT code and BoltzTraP2 26.3.1"}, "notes": ["A carrier's mass is the harmonic mean over directions.", "The distance to the next band is the least at one k-point, among the states within 0.1 eV of the edge.", "The moments are held in their order, which a real crystal may have lost at 300 K. Another order, even of nearly the same energy, can halve or double a heavy mass.", "In reality an actinide's 5f bands are much changed by spin–orbit coupling and by correlation, which are left out, so the figures for any edge that is made of them are only a rough guide.", "The remaining notes are on the crystal's structure and ground state.", "A partly filled 5f shell has several states in r²SCAN, and a calculation can end in one that is up to 0.1 eV per atom above the lowest, with another gap and another ranking of the magnetic orders.", "The ground state's moments on neptunium are the spins alone, without the orbital moments that spin–orbit coupling brings. The real moments on neptunium, and their order, may be quite different, or they may vanish.", "r²SCAN puts the filled 5f levels of neptunium too high and the empty ones too low, so the real gap may be much wider than r²SCAN's.", "With spin–orbit coupling a gap in r²SCAN is usually too narrow, so it needn't be nearer the real one than the gap without.", "r²SCAN can choose the wrong magnetic order, or give one to a crystal that really has none."], "caution": "Some of these results are doubtful; see the notes after them.", "structure": {"cell": {"a": 6.596, "b": 3.971, "c": 6.882, "beta": 110.34}, "sites": [["Li", "1a", 0, 0, 0], ["Li", "1f", 0, 0.5, 0.5], ["Y", "1e", 0.5, 0.5, 0], ["Np", "1g", 0.5, 0, 0.5], ["S", "2m", 0.2488, 0, 0.7553], ["S", "2n", 0.2466, 0.5, 0.2426]], "relaxed_in": "r²SCAN", "starting_structure": "a calculated one from the Alexandria database"}, "values": {"electron_mass_mₑ": 0.57, "electron_masses_by_direction_mₑ": {"along b": 0.51, "at 19° from c": 0.56, "at 19° from the normal to the bc plane": 0.64}, "electron_density_of_states_mass_mₑ": 0.8, "effective_density_of_conduction_states_at_300_K_per_cm3": 1.8e+19, "distance_to_the_next_conduction_band_of_its_spin_eV": 0.03, "hole_mass_mₑ": 3.7, "hole_masses_by_direction_mₑ": {"at 12° from [10−1]": 1.9, "at 14° from [101]": 5.7, "along b": 9.0}, "hole_density_of_states_mass_mₑ": 3.8, "effective_density_of_valence_states_at_300_K_per_cm3": 1.9e+20, "distance_to_the_next_valence_band_of_its_spin_eV": 0.01}, "ground_state": {"method": "r²SCAN", "program": "dft", "energy_above_hull_meV_per_atom": 22, "magnetic_order": "antiferromagnetic"}, "notes_on_the_results": {"notes": ["The gap of these bands, 0.82 eV, is well under HSE06's, 1.80, so their edges may be other states than the real ones, or have other shapes.", "The magnetic cell is twice as large as the crystal's primitive cell. That folds the bands, so the next band can be the same one, brought from another wavevector."], "on_the_method": {"known_error": "We have no test on magnets or on bands as narrow as its holes', whose masses depend strongly on the functional, and whose real carriers often hop as small polarons."}}, "run_times": {"this_property": ["r²SCAN single point with band energies, 6 runs (16 atoms, 120 k-points, spin-polarised): from 68 s (bands at 49 k-points) to 2.2 min (bands at 320 k-points) on 16 vCPUs (Intel Xeon), summing to 11 min.", "BoltzTraP2, band interpolation and Boltzmann transport (16 atoms, 14 bands, 612 irreducible k-points): 28 s on 4 vCPUs (AMD EPYC).", "Together these used 3.0 vCPU-hours."]}}